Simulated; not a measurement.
{"formula": "BaNi(CO3)2", "space_group": "R-3m", "property": "effective masses", "method": {"name": "r²SCAN+U without spin–orbit coupling or phonons, as the bare bands' conductivity masses, averaged over each edge's carriers at 300 K", "program": "The DFT code and BoltzTraP2 26.3.1"}, "notes": ["A carrier's mass is the harmonic mean over directions.", "The distance to the next band is the least at one k-point, among the states within 0.1 eV of the edge.", "The masses are averaged over magnetic domains.", "The moments are held in their order, which a real crystal may have lost at 300 K. Another order, even of nearly the same energy, can halve or double a heavy mass.", "Values are capped at 50 mₑ. A heavier mass is only rough, and the interpolation's noise can make it far too light.", "These masses can depend strongly on the U, and with the same U two codes differed by a quarter in one of our tests. Real carriers in such a crystal may hop as small polarons, which are left out.", "The remaining notes are on the crystal's structure and ground state.", "A non-collinear magnetic order, of which none was calculated, may be lower.", "In our tests on oxides of divalent Mn or Ni, the gap in r²SCAN with a U was mostly too narrow, by up to 1.8 eV.", "r²SCAN+U can choose the wrong magnetic order, or give one to a crystal that really has none."], "caution": "Some of these results are doubtful; see the notes after them.", "structure": {"cell": {"a": 5.01, "c": 16.669}, "sites": [["Ba", "3a", 0, 0, 0], ["Ni", "3b", 0, 0, 0.5], ["C", "6c", 0, 0, 0.24], ["O", "18h", 0.1479, 0.8521, 0.2433]], "relaxed_in": "r²SCAN+U (U = 2.4 eV on Ni)", "starting_structure": "a calculated one from the Alexandria database"}, "values": {"electron_mass_mₑ": 3.6, "electron_masses_by_direction_mₑ": {"in the ab plane": 2.5, "along c": "over 50"}, "electron_density_of_states_mass_mₑ": 7.4, "effective_density_of_conduction_states_at_300_K_per_cm3": 5e+20, "distance_to_the_next_conduction_band_of_its_spin_eV": 0.26, "hole_mass_mₑ": 2.0, "hole_masses_by_direction_mₑ": {"in the ab plane": 1.4, "along c": 8.5}, "hole_density_of_states_mass_mₑ": 2.4, "effective_density_of_valence_states_at_300_K_per_cm3": 9.4e+19, "distance_to_the_next_valence_band_of_its_spin_eV": 0.13}, "ground_state": {"method": "r²SCAN+U", "program": "dft", "energy_above_hull_meV_per_atom": 41, "magnetic_order": "antiferromagnetic"}, "notes_on_the_results": {"notes": ["Electrons: 2.46 mₑ in the ab plane and 84 along c, with a harmonic mean of 3.63. Their density-of-states mass, with all bands and valleys, is 7.36 mₑ. At the edge's own wavevector, the next band of its spin lies 0.38 eV higher. Among the states within 0.1 eV of the edge, that vertical distance falls to about 0.26 eV.", "The magnetic cell is twice as large as the crystal's primitive cell. That folds the bands, so the next band can be the same one, brought from another wavevector."], "on_the_method": {"known_error": "We have no test on magnets or on bands as narrow as its electrons', whose masses depend strongly on the functional and the U, and whose real carriers often hop as small polarons."}}, "run_times": {"this_property": ["r²SCAN+U single point with band energies, 5 runs (20 atoms, 160 k-points, spin-polarised): from 22 s (bands at 64 k-points) to 76 s (bands at 320 k-points) on 16 vCPUs (AMD EPYC), summing to 4.4 min.", "BoltzTraP2, band interpolation and Boltzmann transport (20 atoms, 12 bands, 572 irreducible k-points): 8 s on 4 vCPUs (AMD EPYC).", "Together these used 71 vCPU-minutes."]}}